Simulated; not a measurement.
{"formula": "MnCr2Te4", "space_group": "Fdd2", "property": "band gap", "method": {"name": "HSE06, without phonons or spin–orbit coupling", "program": "dft", "known_error": "In our tests HSE06 left no gap in two magnets that are measured to have one of about 1 eV or more."}, "notes": ["The calculation keeps the crystal's symmetry, so it could miss a gap that needs orbitals or charges to order, or atoms to pair.", "The remaining notes are on the crystal's structure and ground state.", "r²SCAN can give a metal moments that are too large, or that the real one lacks, and can choose the wrong order."], "values": {"band_gap_eV": 0.0}, "structure": {"cell": {"a": 12.509, "b": 13.926, "c": 8.209}, "sites": [["Mn", "8a", 0, 0, 0], ["Cr", "16b", 0.0112, 0.2438, 0.768], ["Te", "16b", 0.1157, 0.3308, 0.022], ["Te", "16b", 0.1253, 0.0829, 0.265]], "relaxed_in": "r²SCAN", "starting_structure": "a calculated one from the Alexandria database"}, "ground_state": {"method": "r²SCAN", "program": "dft", "energy_above_hull_meV_per_atom": 78, "band_gap_eV": 0.0, "band_gap_with_spin_orbit_eV": 0.0, "magnetic_order": "ferromagnetic"}, "notes_on_the_results": {"notes": ["It isn't counted as a half-metal in HSE06: the minority spin has a gap of 1.07 eV, but the Fermi level lies at or beyond its lower edge.", "The remaining notes are on the crystal's structure and ground state.", "The crystal lies 78 meV per atom above another structure of this formula, one built by analogy with a form of MnCr₂S₄, in space group Fd-3m."]}, "run_times": {"this_property": ["HSE06 single point with band energies (14 atoms, 45 k-points, bands at 15 k-points, spin-polarised): 6.3 min on 16 vCPUs (Intel Xeon).", "HSE06 single point with band energies (14 atoms, 45 k-points, bands at 15 k-points, spin-polarised): 3.0 min on 32 vCPUs (Intel Xeon).", "PBEsol+U single point, 6 runs (14 atoms, 2×2×2 k-mesh, spin-polarised): 12 to 22 s each on 4 vCPUs (Intel Xeon), summing to 99 s.", "PBEsol+U search for the lowest filling of the orbitals (14 atoms, 2×2×2 k-mesh, spin-polarised, light settings): 27 s on 4 vCPUs (Intel Xeon).", "Together these used 3.4 vCPU-hours."]}}